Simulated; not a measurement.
{"step": "Al(MeCp)I2* → Al(MeCp)I* + I*", "abbreviations": {"MeCp": "methylcyclopentadienyl, C6H7"}, "face": "D0₂₃-ZrAl₃(110)", "about": "Part of a network of reactions for the thermal atomic layer deposition of ZrAl3 on itself. The slab was cut from the crystal at rev-vdW-DF2's lattice (a = 4.007, c = 17.296 Å), and is 8.6 Å thick, with its lowest 57% of atoms held and Al outermost. In rev-vdW-DF2 it had the lowest surface energy of 26 endings of 5 low-index faces that aren't polar, each in its smallest cell, at chemical potentials midway between those of the film's equilibria with its two neighbouring solids. In rev-vdW-DF2's tests of this slab with Cl, CO and an adatom, a finer k-mesh than the energies' moved an energy of adsorption by up to 0.03 eV (1.9%), a wider cell (where the site was the same) by 0.01 eV (0.7%), and more held layers by 0.05 eV (3.6%), where the percentages are of those energies' mean size. The film is taken to be this form of the crystal, though it may grow in another, or be amorphous.", "method": "Plane-wave PAW DFT in our DFT code. rev-vdW-DF2 made the structures and vibrations, from starts that learned potentials proposed, and r²SCAN+rVV10, optB88-vdW and RPBE are single points on those structures. optB88-vdW is close kin to rev-vdW-DF2, so their agreement shows little, and RPBE has no dispersion, so it binds large fragments too weakly. A star marks what is adsorbed. Each fragment is alone in its cell on a clean face, where a film that grows is crowded and rough. Energies are electronic, with no zero-point energy unless they say so. The slab is Al66Zr18, with its lowest 48 atoms held, in a cell of 1.47 nm² by 25 Å, with a dipole correction. Its k-mesh is 2×2 shifted for structures and 3×3 shifted for energies, which are extrapolated from a Gaussian smearing of 0.2 eV. Each energy had a search for lower electronic states. rev-vdW-DF2's also tested for a magnet, and the other methods have spin only where it found one. Wavenumbers are with the slab held still, so by the reduced mass the stretch of a bond to one of its atoms is too low, by up to about half where that atom is much the lighter. Reactants and products are each at their lowest found, and apart, from runs that aren't among those timed here. Free molecules and solids were relaxed in rev-vdW-DF2 too, in cells and meshes of their own, and each method has one cutoff for them and the slab. Atoms count as bonded within 1.22 times the sum of their covalent radii plus 0.1 Å, and hollows of different stacking aren't told apart.", "search": "The learned potential PET-MAD began 18 scans and 40 guesses with the bonds half made, and refined the lowest, which it also tried at 24 other places. Another learned potential climbed from 32 copies of the lowest tops. DFT tried 2 of the lowest paths, and a lower one may exist. Moves between sites and conformers are taken to be faster than the step. One calculator jumped between all these structures, which is the likely cause of any warning on its trajectory's energy.", "known_errors": ["Against 15 barriers of small molecules on Ru, Rh, Ir and NiAl, derived from measurements (three are those of functionals that match molecular beams, one of them RPBE), the mean absolute error was 0.41 eV (46% of the mean size) in rev-vdW-DF2, 0.50 (55%) in r²SCAN+rVV10, 0.35 (39%) in optB88-vdW and 0.16 (18%) in RPBE. On average rev-vdW-DF2 put the 7 from the gas 0.56 eV (77%) too low, the 5 splittings on the surface 0.29 eV (31%) too low and the 3 recombinations 0.28 eV (22%) too high. In rev-vdW-DF2, 29 differences between them of over 0.2 eV (0.87 on average) were 58% off, and 86% had the right sign. So rev-vdW-DF2 missed our pass mark (0.2 eV and 25%, with differences under 50% off and 85% right in sign). RPBE met it. Trends between faces are barely tested. No measured case had a halogen, a precursor or a large ligand, or was on Mo or a silicide.", "In all 26 whole reactions that were checked against tabulated enthalpies (of metal halides, carbonyls and RuO₄), all four methods put the way from the gaseous precursor to the film too far uphill, by a mean 1.6 to 1.9 eV a molecule (47% to 57% of the mean size). Their spread doesn't show this error, and how it's shared among the steps is unknown.", "A random 162 steps were searched again on PET-MAD alone, about three times as hard and from another seed. In rev-vdW-DF2 its top was over 0.1 eV lower (about 14% of a typical barrier) in 24, and that much higher in 11. Only 10 of the lower ones were converged saddles that lead to the products, and those were at most 0.5 eV lower.", "As a test of the program alone, VASP made r²SCAN+rVV10 single points on the same structures for 1099 steps of smaller fragments without spin. Its barriers differed from our DFT code's by a mean 0.004 eV (0.6% of their mean size), and by at most 0.03."], "outcome": "The top is a saddle that was converged on DFT's forces, with a negative curvature along its mode. DFT relaxations from its two sides gave the structures before and after it. Those could stop at 0.05 eV/Å, so either may be a shelf and no true minimum.", "top_above_the_reactants_eV": {"rev-vdW-DF2": 0.12, "r²SCAN+rVV10": 0.15, "optB88-vdW": 0.1, "RPBE": 0.08, "range": "0.07 eV, 62% of their mean size (0.05 eV without RPBE)"}, "top_above_the_free_molecule_eV": {"rev-vdW-DF2": -2.39, "r²SCAN+rVV10": -2.3, "optB88-vdW": -2.41, "RPBE": -0.92, "range": "1.49 eV, 74% of their mean size (0.11 eV without RPBE)", "signs": "agree"}, "reaction_energy_eV": {"rev-vdW-DF2": -0.31, "r²SCAN+rVV10": -0.33, "optB88-vdW": -0.28, "RPBE": -0.45, "range": "0.17 eV, 50% of their mean size (0.05 eV without RPBE)", "signs": "agree"}, "rates": {"about": "By transition-state theory, at kT/h over the highest in free energy of the top and the two sides, with no tunnelling, diffusion or count of equivalent paths. Where two fragments meet, a constant is per site, and is to be multiplied by both coverages. The adsorbate's atoms vibrate harmonically on a rigid slab, with imaginary modes and those under 50 cm⁻¹ raised to that, which understates the entropy of what is loosely bound.", "°C": [200, 300, 400], "forward": {"rev-vdW-DF2_zero_point_change_to_the_top_eV": -0.01, "rev-vdW-DF2_prefactor_over_the_top_at_300_°C_per_s": "4.4e+12", "log10_rate_constant_per_s": {"rev-vdW-DF2": [11.5, 11.7, 11.9], "r²SCAN+rVV10": [11.2, 11.5, 11.7], "optB88-vdW": [11.7, 11.9, 12.0], "RPBE": [11.9, 12.1, 12.2], "range": [0.7, 0.6, 0.5], "range_without_RPBE": [0.5, 0.4, 0.3]}}, "backward": {"rev-vdW-DF2_zero_point_change_to_the_top_eV": -0.01, "rev-vdW-DF2_prefactor_over_the_top_at_300_°C_per_s": "1.3e+12", "log10_rate_constant_per_s": {"rev-vdW-DF2": [7.7, 8.4, 9.0], "r²SCAN+rVV10": [7.1, 8.0, 8.6], "optB88-vdW": [8.2, 8.9, 9.3], "RPBE": [6.5, 7.5, 8.2], "range": [1.7, 1.4, 1.1], "range_without_RPBE": [1.1, 0.9, 0.7]}}, "from_the_gas": {"about": "Of an ideal gas that is trapped at every collision, and then either leaves or takes this step, on 15 sites a nm².", "collisions_per_site_and_s_at_10_Pa": [4300.0, 3900.0, 3600.0], "log10_chance_per_collision": {"rev-vdW-DF2": [0.0, 0.0, 0.0], "r²SCAN+rVV10": [0.0, 0.0, 0.0], "optB88-vdW": [0.0, 0.0, 0.0], "RPBE": [0.0, 0.0, 0.0], "range": [0.0, 0.0, 0.0], "range_without_RPBE": [0.0, 0.0, 0.0]}}}, "in_rev-vdW-DF2": {"apart": {"Al(MeCp)I2*": "Al to 4 Al and 1 Zr; I to 1 Al (×2)", "Al(MeCp)I*": "Al to 4 Al and 1 Zr; I to 1 Al", "I*": "I to 2 Al"}, "along_the_path": {"before": {"eV_against_the_top_on_the_structures_mesh": -0.06, "parting_Al1–I15_Å": 2.82, "bonded": "Al to 4 Al and 1 Zr; I to 1 Al (×2)"}, "top": {"eV_against_the_top_on_the_structures_mesh": 0.0, "parting_Al1–I15_Å": 3.31, "bonded": "Al to 4 Al and 1 Zr; I to 2 Al; I to 1 Al"}, "after": {"eV_against_the_top_on_the_structures_mesh": -0.01, "parting_Al1–I15_Å": 3.69, "bonded": "Al to 4 Al and 1 Zr; I to 2 Al; I to 1 Al"}}, "at_the_top": {"bonds_to_the_slab_Å": {"Al1–Zr(s)": [2.74], "Al1–Al(s)": [2.92, 2.94, 3.04, 3.04], "I15–Al(s)": [2.81, 3.14], "I16–Al(s)": [2.8]}, "own_bonds_Å": {"C2–C6": 1.49, "C6–C7": 1.4, "Al1–C9": 2.08, "C7–C9": 1.46, "C9–C11": 1.46, "C6–C13": 1.44, "C11–C13": 1.39, "Al1–I16": 2.81}, "bader_charge_e": -1.22, "bader_charges_e": {"Al1": 0.86, "C2": 0.02, "C6": -0.06, "C7": -0.15, "C9": -0.51, "C11": -0.11, "C13": -0.1, "I15": -0.67, "I16": -0.73}, "work_function_eV": {"clean": 4.21, "with_it": 4.14}, "d_band_centre_of_the_bonded_atoms_when_clean_eV": 1.24, "largest_move_of_a_slab_atom_Å": 0.13, "wavenumbers_cm-1": "22i 25 34 46 54 80 84 90 96 100 121 138 155 179 225 273 331 391 580 623 635 731 746 804 829 873 914 961 990 997 1012 1058 1208 1213 1290 1347 1352 1405 1418 1427 1499 2914 2968 2995 3059 3104 3112 3125", "structure_Å": "Al1 0.00 0.00 1.30; C2 -2.19 4.33 2.68; H3 -1.39 4.98 2.29; H4 -2.43 4.66 3.71; H5 -3.09 4.48 2.07; C6 -1.78 2.89 2.71; C7 -0.48 2.39 2.84; H8 0.43 2.99 2.93; C9 -0.54 0.95 3.07; H10 0.16 0.47 3.75; C11 -1.96 0.62 3.05; H12 -2.37 -0.37 3.23; C13 -2.68 1.78 2.78; H14 -3.77 1.85 2.71; I15 3.09 0.54 2.34; I16 0.18 -2.50 2.57; Zr(s) -0.19 0.20 -1.43; Al(s) -0.67 2.69 0.06; Al(s) -2.69 0.64 0.05; Al(s) 2.46 -0.36 -0.24; Al(s) 0.41 -2.49 -0.21; Al(s) 4.42 1.67 -0.27"}}, "notes": ["No barrier was sought between the gas and its adsorbed state."], "run_times": ["a search for a fragment's poses with the learned potential PET-MAD (100 atoms): 1,442 s on 16 vCPUs (Intel Xeon).", "a search for a step's saddles with the learned potential PET-MAD (100 atoms): 1,023 s on 16 vCPUs (AMD EPYC).", "rev-vdW-DF2 search for a saddle and its ends in our DFT code, with the learned potential PET-MAD choosing the steps, 2 runs (100 atoms): 427 to 522 s each on 16 vCPUs (AMD EPYC).", "rev-vdW-DF2 relaxation of a slab in our DFT code (84 atoms): 34 s on 16 vCPUs (Intel Xeon).", "rev-vdW-DF2 single point on a slab in our DFT code, with a search for lower electronic states, 3 runs (84 to 100 atoms): 63 to 272 s each on 16 vCPUs (AMD EPYC, Intel Xeon).", "r²SCAN+rVV10 single point on a slab in our DFT code, with a search for lower electronic states, 2 runs (84 to 100 atoms): 99 to 108 s each on 16 vCPUs (AMD EPYC).", "optB88-vdW single point on a slab in our DFT code, with a search for lower electronic states, 2 runs (84 to 100 atoms): 56 to 144 s each on 16 vCPUs (AMD EPYC, Intel Xeon).", "RPBE single point on a slab in our DFT code, with a search for lower electronic states, 2 runs (84 to 100 atoms): 26 to 31 s each on 16 vCPUs (AMD EPYC).", "searches for saddles and their ends with a learned potential, and not DFT (100 atoms): 27 s on one shared H100.", "rev-vdW-DF2 force constants of an adsorbate by finite differences in our DFT code, 3 runs (100 atoms): 352 to 1,245 s each on 16 vCPUs (AMD EPYC, Intel Xeon)."]}